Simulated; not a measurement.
{"formula": "SrMgRh2Ga2", "space_group": "P-3m1", "property": "electric field gradients and quadrupole couplings", "method": {"name": "r²SCAN", "program": "dft", "known_error": "In our tests on 74 crystals, 83 quadrupole couplings of various elements lay typically 10% from the measured ones, and within 25% four times in five, though small ones can be far off."}, "notes": ["The gradients are for atoms at rest. Vzz is the tensor's principal value of largest size. A coupling is the size of eQVzz/h, for the isotope's tabulated quadrupole moment Q (Stone, IAEA, INDC(NDS)-0833, 2021)."], "caution": "Some of these results are doubtful; see the notes after them.", "values": {"sites": {"Sr": {"Vzz_1e21_V_per_m2": -3.14, "asymmetry": 0.0, "isotope": "87Sr", "quadrupole_coupling_size_MHz": 23.1, "highest_NQR_line_MHz": 3.86}, "Mg": {"Vzz_1e21_V_per_m2": 1.65, "asymmetry": 0.0, "isotope": "25Mg", "quadrupole_coupling_size_MHz": 7.92, "highest_NQR_line_MHz": 2.38}, "Rh": {"Vzz_1e21_V_per_m2": -1.83, "asymmetry": 0.0}, "Ga": {"Vzz_1e21_V_per_m2": 3.29, "asymmetry": 0.0, "Vzz_axis": "along c (towards a neighbouring Rh)", "isotope": "69Ga", "quadrupole_coupling_size_MHz": 13.6, "highest_NQR_line_MHz": 6.81}}}, "structure": {"cell": {"a": 4.292, "c": 7.406}, "sites": [["Sr", "1a", 0, 0, 0], ["Mg", "1b", 0, 0, 0.5], ["Rh", "2d", "1/3", "2/3", 0.3581], ["Ga", "2d", "1/3", "2/3", 0.7022]], "relaxed_in": "r²SCAN", "starting_structure": "a calculated one from the Alexandria database"}, "ground_state": {"method": "r²SCAN", "program": "dft", "energy_above_hull_meV_per_atom": 1, "magnetic_order": "none"}, "notes_on_the_results": {"notes": ["By Löwdin's projections, Ga's p orbital along the axis of Vzz holds 0.78 electrons, and the two across it 0.81 each on average. These counts move charge from anions to cations, so they compare only between sites with like neighbours, and to about 0.03 electron. In our tests an imbalance of under 0.2 electron followed the gradient poorly.", "At Sr, Mg and Rh, a coarser mesh of k-points may change the gradient by up to a quarter, or by 0.04 × 10²¹ V/m² where it is small."]}, "run_times": {"this_property": ["r²SCAN single point with electric field gradients (6 atoms, 3,600 k-points): 12 s on 16 vCPUs (AMD EPYC).", "r²SCAN single point with electric field gradients (6 atoms, 1,944 k-points): 29 s on 4 vCPUs (AMD EPYC).", "r²SCAN single point (6 atoms, 972 k-points): 23 s on 4 vCPUs (AMD EPYC).", "Together these used 6.7 vCPU-minutes."]}}